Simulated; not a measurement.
{"formula": "U2IrC2", "space_group": "I4/mmm", "property": "Bader charges", "method": {"name": "r²SCAN, with Bader's analysis of the density", "program": "our DFT code", "known_error": "In our tests on over 100 crystals, our DFT code's and VASP's mean charges of an element differed by 0.01 e in the median, and by about 0.3 e at most, in perchlorates, where our DFT code's match a calculation with all the electrons."}, "notes": ["A Bader charge is not an oxidation state: in a salt it's usually smaller, and in an alloy it also counts how the atoms share the space.", "Our own script averages the atoms' charges, and gives any maximum of the density on a bond between two like atoms of a non-metal or metalloid to those atoms.", "Electrons between the atoms, as in an electride, count as an atom's unless the density has a maximum there.", "The values leave out spin–orbit coupling.", "The remaining notes are on the crystal's structure and ground state.", "A partly filled 5f shell has several states in r²SCAN, and a calculation can end in one that is up to 0.1 eV per atom above the lowest, with another gap and another ranking of the magnetic orders. In our tests, r²SCAN's volumes for metals with moments on uranium ran from 4% too small to 7% too large. In our tests against measurement, r²SCAN bound uranium's carbides too weakly, by 0.05 to 0.3 eV per atom, and most where they have least carbon.", "DFT can miss strong correlation in the 5f bands of uranium, so the real states at the Fermi level may be quite different.", "r²SCAN can give a metal moments that are too large, or that the real one lacks, and can choose the wrong order."], "caution": "The crystal's structure or ground state is in some doubt; see the notes after the results.", "structure": {"cell": {"a": 3.494, "c": 12.516}, "sites": [["U", "4e", 0, 0, 0.3542], ["Ir", "2a", 0, 0, 0], ["C", "4e", 0, 0, 0.1697]], "relaxed_in": "r²SCAN", "starting_structure": "a measured one from the Crystallography Open Database"}, "values": {"mean_charges_e": {"U": 1.87, "Ir": -0.67, "C": -1.53}, "mean_basin_volumes_Å3": {"U": 17.0, "Ir": 20.0, "C": 11.2}}, "ground_state": {"method": "r²SCAN", "program": "our DFT code", "energy_above_hull_meV_per_atom": 0, "magnetic_order": "ferromagnetic"}, "notes_on_the_results": {"notes": ["The remaining notes are on the crystal's structure and ground state.", "The ground state's moments on uranium are the spins alone, without the orbital moments that spin–orbit coupling brings. The real moments on uranium, and their order, may be quite different, and in many such metals they vanish.", "Spin–orbit coupling takes the ground state's density of states at the Fermi level from 0.67 to 0.87 per eV per atom. So large a change may come from a sharp peak, and is then unreliable."]}, "run_times": {"this_property": ["Our DFT code, r²SCAN single point with Bader charges (5 atoms, 1,176 k-points, spin-polarised): 40 s on 4 vCPUs (AMD EPYC)."]}}